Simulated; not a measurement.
{"formula": "Y2PdAl8", "space_group": "P4/mmm", "property": "relaxed structure and formation energy", "method": {"name": "r²SCAN", "program": "dft", "known_error": "On alloys and other crystals with few anions or none in our tests, it missed measured formation enthalpies by 0.05 eV per atom and volumes by 1.5% on average. Its competing phases and elements may have used any of our builds. Put on one zero, their energies agreed within 0.13 meV per atom in nine of ten, but about one magnetic run in fifty ended in another state."}, "notes": ["A learned potential took the relaxation's first steps, and DFT finished it. No distortion of lower symmetry was looked for, except any that an order of spins or orbitals brings, so the crystal may be unstable against one.", "The hull is built from a list of measured and predicted phases of these elements, in the same method. Most of those were relaxed by a learned potential and then loosely by DFT, which in a few left the potential's cell as it was.", "In our tests the cohesive energies of 22 transition metals missed by 0.4 eV per atom on average, and a compound carries its elements' errors in proportion.", "The states at the Fermi level are averaged over about 0.1 eV.", "A label such as Al1 counts that element's sites, in the structure's order.", "The formation energy is relative to hcp Y (ferromagnetic in r²SCAN, unlike the real metal; the moments lower that metal by about 40 meV per Y atom), fcc Pd (ferromagnetic in r²SCAN, unlike the real metal; the moments lower that metal by about 10 meV per Pd atom) and fcc Al.", "Our list of phases has no other structure of this formula, so none was compared."], "structure": {"cell": {"a": 4.285, "c": 11.123}, "sites": [["Y", "2g", 0, 0, 0.3115], ["Pd", "1a", 0, 0, 0], ["Al", "2e", 0, 0.5, 0.5], ["Al", "2h", 0.5, 0.5, 0.3034], ["Al", "4i", 0, 0.5, 0.1243]], "relaxed_in": "r²SCAN", "before_relaxation": {"source": "a calculated one from the Alexandria database", "space_group": "P4/mmm", "cell": {"a": 4.296, "c": 11.197}, "sites": [["Y", "2g", 0, 0, 0.3115], ["Pd", "1a", 0, 0, 0], ["Al", "2e", 0, 0.5, 0.5], ["Al", "2h", 0.5, 0.5, 0.3044], ["Al", "4i", 0, 0.5, 0.1255]]}}, "values": {"formation_energy_eV_per_atom": -0.512, "energy_above_hull_meV_per_atom": 33, "cohesive_energy_eV_per_atom": 4.25, "band_gap_eV": 0.0, "states_at_fermi_level_per_eV_per_atom": 0.26, "unenhanced_sommerfeld_coefficient_mJ_per_K2_per_mol_of_atoms": 0.62, "density_g_per_cm3": 4.07, "volume_Å3_per_atom": 18.57, "magnetic_order": "none", "dimensions_of_bonding": 3, "is_polar": false, "nearest_neighbours_Å": {"Pd–Al": 2.55, "Al–Al": 2.76, "Y–Al": 2.99}, "neighbours": {"Y": "12 Al (4 at 2.99, 4 at 3.00 and 4 at 3.03 Å)", "Pd": "8 Al at 2.55 Å [cube]", "Al1": "4 Y at 3.00 Å and 8 Al (4 at 3.03 and 4 at 3.06 Å) [cuboctahedron]", "Al2": "8 Al (4 at 2.93 and 4 at 3.06 Å) and 4 Y at 3.03 Å [cuboctahedron]", "Al3": "2 Pd at 2.55 Å, 7 Al (1 at 2.76, 2 at 2.93 and 4 at 3.03 Å) and 2 Y at 2.99 Å"}, "shortest_distances_of_other_pairs_Å": {"Y–Pd": 3.46}, "lowest_mixture_of_other_formulas": [{"formula": "YAl3", "space_group": "P6_3/mmc", "share_of_atoms": 0.566, "formation_energy_eV_per_atom": -0.468, "structure_is_from": "the Materials Project"}, {"formula": "Y4Pd9Al24", "space_group": "P-1", "share_of_atoms": 0.374, "formation_energy_eV_per_atom": -0.752, "structure_is_by_analogy": true}, {"formula": "Al", "share_of_atoms": 0.061}], "energy_above_that_mixture_meV_per_atom": 33}, "notes_on_the_results": {"notes": ["The relaxed crystal is itself among the listed phases, one from Alexandria.", "No lower state came from starting with parallel or opposed spins."]}, "run_times": {"relaxation_and_ground_state": ["The learned potential PET-MAD, first guess at the structure, which DFT may not use (11 atoms): 12 s on 4 vCPUs (AMD EPYC).", "r²SCAN single point, 8 runs (11 atoms): from 8 s (192 k-points, light settings) to 21 s (192 k-points, spin-polarised, light settings) on 4 vCPUs (AMD EPYC), summing to 90 s.", "r²SCAN single point, 4 runs (22 atoms, spin-polarised, light settings): from 8 s (96 k-points) to 11 s (98 k-points) on 16 vCPUs (AMD EPYC), summing to 39 s.", "r²SCAN relaxation (11 atoms, 196 k-points, 5 steps): 8 s on 16 vCPUs (AMD EPYC).", "r²SCAN single point with band energies (11 atoms, 256 k-points, bands at 121 k-points): 6 s on 16 vCPUs (AMD EPYC).", "Together these used 21 vCPU-minutes."]}}